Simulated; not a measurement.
{"formula": "TiNbSb", "space_group": "Pnma", "property": "electric field gradients and quadrupole couplings", "method": {"name": "r²SCAN", "program": "dft", "known_error": "In our tests on 74 crystals, 83 quadrupole couplings of various elements lay typically 10% from the measured ones, and within 25% four times in five, though small ones can be far off."}, "notes": ["The gradients are for atoms at rest. Vzz is the tensor's principal value of largest size. A coupling is the size of eQVzz/h, for the isotope's tabulated quadrupole moment Q (Stone, IAEA, INDC(NDS)-0833, 2021).", "Spin–orbit coupling is left out, which can move the gradients at and beside Sb. In our tests it moved some heavy elements' by next to nothing, and Bi's in Bi₂Se₃ by over half."], "caution": "Some of these results are doubtful; see the notes after them.", "structure": {"cell": {"a": 7.08, "b": 3.647, "c": 8.947}, "sites": [["Ti", "4c", 0.078, 0.25, 0.1946], ["Nb", "4c", 0.1222, 0.25, 0.5743], ["Sb", "4c", 0.2147, 0.25, 0.8791]], "relaxed_in": "r²SCAN", "starting_structure": "a guess, made by putting other elements into a known structure and scaling its cell"}, "values": {"sites": {"Ti": {"Vzz_1e21_V_per_m2": 4.07, "asymmetry": 0.7, "isotope": "49Ti", "quadrupole_coupling_size_MHz": 24.3, "highest_NQR_line_MHz": 4.94}, "Nb": {"Vzz_1e21_V_per_m2": 6.03, "asymmetry": 0.72, "isotope": "93Nb", "quadrupole_coupling_size_MHz": 46.6, "highest_NQR_line_MHz": 7.43}, "Sb": {"Vzz_1e21_V_per_m2": 5.79, "asymmetry": 0.88, "Vzz_axis": "at 84° to its shortest bond (to Nb)", "isotope": "121Sb", "quadrupole_coupling_size_MHz": 76.0, "highest_NQR_line_MHz": 20.5}}}, "ground_state": {"method": "r²SCAN", "program": "dft", "energy_above_hull_meV_per_atom": 69, "magnetic_order": "none"}, "notes_on_the_results": {"notes": ["By Löwdin's projections, Sb's p orbital along the axis of Vzz holds 1.24 electrons, and the two across it 1.23 each on average. These counts move charge from anions to cations, so they compare only between sites with like neighbours, and to about 0.03 electron. In our tests an imbalance of under 0.2 electron followed the gradient poorly.", "At Ti and Nb, a coarser mesh of k-points may change the gradient by up to a quarter, or by 0.04 × 10²¹ V/m² where it is small.", "Where the asymmetry is near 1, Vzz's sign and axis say little."]}, "run_times": {"this_property": ["r²SCAN single point with electric field gradients (12 atoms, 840 k-points): 10 s on 16 vCPUs (AMD EPYC).", "r²SCAN single point with electric field gradients (12 atoms, 360 k-points): 41 s on 4 vCPUs (Intel Xeon).", "r²SCAN single point (12 atoms, 360 k-points): 79 s on 4 vCPUs (Intel Xeon).", "Together these used 11 vCPU-minutes."]}}